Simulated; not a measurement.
{"formula": "ZnGeO3", "space_group": "Pmma", "property": "spin–orbit splittings at the band edges", "method": {"name": "r²SCAN with spin–orbit coupling", "program": "dft", "known_error": "In our tests on 11 semiconductors with no atom heavier than tellurium, r²SCAN's split-off energies were typically 5% under the measured ones (in Carrier and Wei, arXiv:cond-mat/0403409), while its gaps are usually too narrow, and its spin splittings have had only one test against measurement (Sakano et al., arXiv:1205.3005)."}, "notes": ["The bands, and so the gap, were made self-consistent with spin–orbit coupling, with no atom moved.", "The crystal has an inversion, which with time reversal keeps every level twofold, so no band's spins are split.", "The remaining notes are on the crystal's structure and ground state.", "The gap of an oxide of Zn, Cd, In or tetravalent Sn in r²SCAN is often half the real one."], "structure": {"cell": {"a": 8.324, "b": 2.991, "c": 4.756}, "sites": [["Zn", "2a", 0, 0, 0], ["Ge", "2f", 0.25, 0.5, 0.4477], ["O", "2e", 0.25, 0, 0.6615], ["O", "4j", 0.0823, 0.5, 0.2317]], "relaxed_in": "r²SCAN", "starting_structure": "a calculated one from the Open Quantum Materials Database"}, "values": {"r²SCAN_gap_without_the_coupling_eV": 1.66, "r²SCAN_gap_with_the_coupling_eV": 1.66, "valence_top_at": "Γ", "conduction_bottom_at": "Γ", "valence_spin_splitting_meV": 0, "valence_spin_splitting_coefficient_α_eV_Å": 0, "conduction_spin_splitting_meV": 0, "conduction_spin_splitting_coefficient_α_eV_Å": 0}, "ground_state": {"method": "r²SCAN", "program": "dft", "energy_above_hull_meV_per_atom": 88, "magnetic_order": "none"}, "notes_on_the_results": {"notes": ["Without the coupling, neither edge is a threefold level that lies clear of the other bands, so no split-off energy is given.", "The remaining notes are on the crystal's structure and ground state.", "Another structure of this formula, one from the Materials Project in space group R-3, lies 72 meV per atom below the crystal."]}, "run_times": {"this_property": ["r²SCAN+SOC single point with band energies (10 atoms, 80 k-points, with a search for the band edges over many further k-points): 7 s on 16 vCPUs (AMD EPYC)."]}}